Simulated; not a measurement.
{"formula": "MnIn5I7", "space_group": "Cm", "property": "relaxed structure and formation energy", "method": {"name": "r²SCAN+U+rVV10 (U = 1.7 eV on Mn)", "program": "our DFT code", "known_error": "On oxides and halides with a U in our tests, it missed measured formation enthalpies by 0.03 eV per atom and volumes by 2% on average. Its competing phases and elements may have used any of our builds. Put on one zero, their energies agreed within 0.13 meV per atom in nine of ten, but about one magnetic run in fifty ended in another state."}, "notes": ["The values with spin–orbit coupling rest on a further run, with no atom moved and the spins started along c. All the others leave it out. In our tests on six compounds, our DFT code and VASP differed by 0.01 eV per atom on average in the coupling's effect on the formation energy.", "The hull is built from a list of measured and predicted phases of these elements, in the same method. Most of those were relaxed by a learned potential and then loosely by DFT, which in a few left the potential's cell as it was.", "The energies of the metals with a U, and of O₂, F₂ and Cl₂, each have a shift that is fitted to measured formation enthalpies.", "A label such as In1 counts that element's sites, in the structure's order.", "The formation energy is relative to Mn's fitted energy, fcc In and solid I₂.", "Our list of phases has no other structure of this formula, so none was compared.", "In our tests on five chlorides and bromides, the gap in r²SCAN with a U was up to 1.5 eV too narrow.", "With spin–orbit coupling a gap in r²SCAN+U+rVV10 is usually too narrow, so it needn't be nearer the real one than the gap without.", "r²SCAN+U+rVV10 can choose the wrong magnetic order, or give one to a crystal that really has none."], "caution": "Some of these results are doubtful; see the notes after them.", "structure": {"cell": {"a": 11.931, "b": 10.408, "c": 8.992, "beta": 102.19}, "sites": [["Mn", "2a", 0, 0, 0], ["In", "2a", -0.0135, 0, 0.5014], ["In", "4b", 0.1684, 0.3222, 0.9582], ["In", "4b", 0.1998, 0.216, 0.4608], ["I", "2a", 0.2051, 0, 0.9123], ["I", "2a", 0.7203, 0, 0.3196], ["I", "2a", 0.8258, 0, 0.7507], ["I", "4b", 0.5011, 0.1948, 0.6261], ["I", "4b", 0.4697, 0.2816, 0.1526]], "relaxed_in": "r²SCAN+U+rVV10 (U = 1.7 eV on Mn)", "before_relaxation": {"source": "a calculated one from the Alexandria database", "space_group": "Cm", "cell": {"a": 12.877, "b": 10.919, "c": 9.62, "beta": 112.38}, "sites": [["Mn", "2a", 0, 0, 0], ["In", "2a", 0.0224, 0, 0.4885], ["In", "4b", 0.1759, 0.3057, 0.9774], ["In", "4b", 0.2198, 0.2629, 0.5128], ["I", "2a", 0.1905, 0, 0.9436], ["I", "2a", 0.7499, 0, 0.3167], ["I", "2a", 0.7961, 0, 0.77], ["I", "4b", 0.4915, 0.219, 0.628], ["I", "4b", 0.4941, 0.2938, 0.1502]]}}, "values": {"formation_energy_eV_per_atom": -0.489, "energy_above_hull_meV_per_atom": 108, "band_gap_eV": 1.42, "gap_is_direct": false, "least_direct_gap_eV": 1.54, "density_g_per_cm3": 4.62, "volume_Å3_per_atom": 41.98, "magnetic_order": "ferromagnetic", "kind_of_order_is_decided_in_this_method": false, "net_moment_μB_per_formula_unit": 5.0, "formation_energy_with_spin_orbit_eV_per_atom": -0.473, "band_gap_with_spin_orbit_eV": 1.29, "dimensions_of_bonding": 3, "is_polar": true, "nearest_neighbours_Å": {"Mn–I": 2.72, "In–I": 3.19}, "neighbours": {"Mn": "4 I at 2.72 Å [MnI₄ tetrahedron, angles 105 to 113°]", "In1": "6 I (4 at 3.24 to 3.36 and 2 at 3.84 Å) and 2 In at 3.47 Å [1 more I at 4.05 Å]", "In2": "6 I at 3.23 to 3.68 Å and 1 In at 3.70 Å [distorted InI₆ trigonal prism]", "In3": "4 I at 3.19 to 3.60 Å and 1 In at 3.47 Å [InI₄, with angles of 78 to 152°; 1 more I at 4.02 Å]", "I1": "1 Mn at 2.72 Å and 2 In at 3.42 Å", "I2": "5 In (3 at 3.25 and 2 at 3.68 Å)", "I3": "1 Mn at 2.72 Å and 3 In (1 at 3.24 and 2 at 3.45 Å)", "I4": "4 In at 3.19 to 3.60 Å", "I5": "1 Mn at 2.72 Å and 4 In at 3.41 to 3.84 Å"}, "shortest_distances_of_other_pairs_Å": {"Mn–In": 3.97}, "lowest_mixture_of_other_formulas": [{"formula": "InI", "space_group": "Cmcm", "share_of_atoms": 0.769, "formation_energy_eV_per_atom": -0.522, "structure_is_from": "the Materials Project"}, {"formula": "MnI2", "space_group": "P-3m1", "share_of_atoms": 0.231, "formation_energy_eV_per_atom": -0.848, "structure_is_from": "the Materials Project"}], "energy_above_that_mixture_meV_per_atom": 108}, "notes_on_the_results": {"notes": ["DFT reaches this structure both by itself and after a learned potential has taken the relaxation's first steps. No distortion of lower symmetry was looked for, except any that an order of spins or orbitals brings, so the crystal may be unstable against one.", "Another state ties with parallel spins, which are shown by convention.", "The crystal's relaxation moved far from the starting structure.", "Through its 4 I, Mn shares edges with 5 In, and corners with 3 In. Through its 6 I, In1 shares edges with 1 Mn and 6 In, and corners with 1 Mn and 6 In (In–I–In 110 to 147°). Through its 6 I, In2 shares edges with 2 Mn and 3 In, and corners with 10 In (In–I–In 94 to 158°). Through its 4 I, In3 shares edges with 3 In, and corners with 1 Mn and 7 In (In–I–In 94 to 156°).", "The magnetic order is undecided, since the lowest states are too close to rank with confidence. The spins lie 7.9 Å or more apart and hardly couple, so they would be paramagnetic at all but the lowest temperatures.", "Occupations of the d shells' natural orbitals, out of 1 for each spin, with U = 1.7 eV on Mn: Mn, majority 1.00 × 5 and minority 0.08, 0.07 × 2, 0.03 × 2.", "The band gap runs from the top of the valence bands at a point near k = (0.11, 0, −0.17) in the majority spin to the bottom of the conduction bands at the zone-boundary point k = (0, 0, 0.5) in the other. At their nearest, the two edges' k-points lie 0.26 Å⁻¹ apart. The least direct gap within one spin lies at a point near k = (0.13, 0, −0.24). Here k is in the reciprocal axes of the conventional cell."]}, "run_times": {"relaxation_and_ground_state": ["The learned potential PET-OMat, first guess at the structure, which DFT may not use (13 atoms): 9 s on 4 vCPUs (Intel Xeon).", "Our DFT code, r²SCAN+U+rVV10 single point, 6 runs (13 atoms, spin-polarised): from 21 s (12 k-points, light settings) to 64 s (18 k-points) on 4 vCPUs (Intel Xeon), summing to 3.4 min.", "Our DFT code, r²SCAN+U+rVV10 single point, 11 runs (spin-polarised, light settings): from 7 s (26 atoms, 9 k-points) to 35 s (26 atoms, 18 k-points) on 16 vCPUs, summing to 3.3 min.", "Our DFT code, r²SCAN+U+rVV10 relaxation, 7 runs (spin-polarised): from 18 s (13 atoms, 12 k-points, 2 steps) to 72 s (13 atoms, 18 k-points, 11 steps) on 16 vCPUs (Intel Xeon), summing to 4.7 min.", "Our DFT code, r²SCAN+U+rVV10 single point with band energies, 5 runs (13 atoms, spin-polarised): from 19 s (12 k-points, bands at 15 k-points) to 74 s (96 k-points, bands at 52 k-points) on 16 vCPUs (Intel Xeon), summing to 4.3 min.", "Our DFT code, r²SCAN+U+rVV10+SOC single point with band energies, 2 runs (13 atoms, 12 k-points): 34 s (bands at 15 k-points) and 60 s (with a search for the band edges over many further k-points) on 16 vCPUs (Intel Xeon).", "Together these used 4.0 vCPU-hours."]}}